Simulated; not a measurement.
{"formula": "Y2FeIrO7", "space_group": "Imma", "property": "a calculation that gave no result", "of": {"calculation": "magnetocrystalline anisotropy", "settings": {"functional": "r2SCAN", "self-consistent": false}}, "method": {"name": "magnetocrystalline anisotropy, for the crystal as relaxed in r²SCAN+U (U = 2.5 eV on Fe)", "program": "dft"}, "notes": ["The remaining notes are on the crystal's structure and ground state.", "The magnetic orders were compared without spin–orbit coupling, which is strong on Ir, and can change which is lowest.", "r²SCAN+U can choose the wrong magnetic order, or give one to a crystal that really has none."], "caution": "The crystal's structure or ground state is in some doubt; see the notes after the results.", "structure": {"cell": {"a": 7.151, "b": 7.187, "c": 10.158}, "sites": [["Y", "4a", 0, 0, 0], ["Y", "4c", 0.25, 0.25, 0.25], ["Fe", "4d", 0.25, 0.25, 0.75], ["Ir", "4b", 0, 0, 0.5], ["O", "4e", 0, 0.25, 0.126], ["O", "4e", 0, 0.25, 0.4158], ["O", "4e", 0, 0.25, 0.8377], ["O", "16j", 0.2041, 0.0351, 0.625]], "relaxed_in": "r²SCAN+U (U = 2.5 eV on Fe)", "starting_structure": "a guess, made by putting other elements into another crystal's structure, and relaxing or resizing it with learned potentials"}, "ground_state": {"method": "r²SCAN+U", "program": "dft", "energy_above_hull_meV_per_atom": 0, "magnetic_order": "ferrimagnetic", "kind_of_order_is_decided_in_this_method": false}, "notes_on_the_results": {"notes": ["The anisotropy is not settled, since the spins' response to spin–orbit coupling comes out unstable. An unstable response may be the method's fault, or the calculated collinear order may be no minimum.", "The remaining notes are on the crystal's structure and ground state.", "The magnetic order is undecided, since the lowest states are too close to rank with confidence.", "The crystal comes out as a metal with its U, which suits insulators: a U favours moments, and an order of charges or orbitals that would open a gap can be missed.", "Spin–orbit coupling takes the ground state's density of states at the Fermi level from 0.09 to 0.26 per eV per atom."]}, "run_times": {"this_calculation": ["r²SCAN single point with force-theorem magnetic anisotropy, stopped by an error, 3 runs (22 atoms, 6×6×6 k-mesh, spin-polarised): 83 s to 3.1 min each on 16 vCPUs (AMD EPYC), summing to 6.1 min."]}}